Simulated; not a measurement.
{"series": "on several surfaces: first GaMe₃ binds at X–H and loses Me as CH₄; and in this step one grafted Me takes a hydrogen from another and leaves as CH₄", "what_changes": "the surface", "about": "These values are gathered from the members' own records, and the series may have further members that aren't given here. A pair of members is compared in the methods that have both. The methods disagree on it if two put it in opposite orders, each by more than any stated margin, and it's otherwise too close to tell if one is within that margin. Signs are counted likewise. A percentage is null where the mean size is within the margin. Agreement between methods doesn't show that they're right.", "quantities": [{"quantity": "the barrier from the lowest earlier minimum on the surface to the saddle, in eV", "methods_and_checks": [{"for": ["hydroxylated β-Ga₂O₃(010), with 5.8 terminal OH and 5.8 bridging OH per nm²"], "about": "Plane-wave PAW DFT on slabs in the DFT code, with no zero-point terms. A learned potential proposed the structures, r²SCAN+rVV10 converged them, and any other method is a single point on those. This sort of step hasn't been checked against measurements. Where 17 of our saddles' energies from the gas were set against experiments, mostly for small molecules on silicon and metals, r²SCAN+rVV10 was off by 0.38 eV on average (70% of their mean size), and too low in 16. On the same structures the error was 0.30 eV (55%) in rev-vdW-DF2, 0.28 eV (51%) in RPBE. RPBE has no dispersion term, so can put a state that dispersion binds, as it does a large adsorbed molecule, far too high. The methods' agreement is therefore also counted without it."}, {"for": ["α-cristobalite SiO₂(101) with 4.9 single silanols per nm²"], "about": "Plane-wave PAW DFT on slabs in the DFT code, with no zero-point terms. A learned potential proposed the structures, r²SCAN+rVV10 converged them, and any other method is a single point on those. This sort of step hasn't been checked against measurements. Where 17 of our saddles' energies from the gas were set against experiments, mostly for small molecules on silicon and metals, r²SCAN+rVV10 was off by 0.38 eV on average (70% of their mean size), and too low in 16. On the same structures the error was 0.30 eV (55%) in rev-vdW-DF2, 0.28 eV (51%) in RPBE. RPBE has no dispersion term, so can put a state that dispersion binds, as it does a large adsorbed molecule, far too high. The methods' agreement is therefore also counted without it. A value “on a cluster” is a hybrid's on the slab, corrected to the named method on a cluster that is cut from it, and so isn't independent of that hybrid's."}], "members": [{"member": "hydroxylated β-Ga₂O₃(010), with 5.8 terminal OH and 5.8 bridging OH per nm²", "note": "Its own record lists a doubt.", "r²SCAN+rVV10": 2.74, "HSE06-D3(BJ)": 2.86, "rev-vdW-DF2": 2.5, "RPBE": 2.55}, {"member": "α-cristobalite SiO₂(101) with 4.9 single silanols per nm²", "note": "Its own record lists a doubt.", "r²SCAN+rVV10": 3.71, "CCSD(T) on a cluster": 4.0, "HSE06-D3(BJ)": 3.77, "rev-vdW-DF2": 3.61, "RPBE": 3.55, "ωB97M-V": 3.99}], "agreement": {"margin": 0.03, "all methods but RPBE and CCSD(T) on a cluster": {"on_each_member's_sign": {"agree": 2, "disagree": 0}, "on_each_pair's_order": {"agree": 1, "disagree": 0}}, "all methods": {"on_each_member's_sign": {"agree": 2, "disagree": 0}, "on_each_pair's_order": {"agree": 1, "disagree": 0}}, "HSE06-D3(BJ) against r²SCAN+rVV10": {"on_each_member's_sign": {"agree": 2, "disagree": 0}, "on_each_pair's_order": {"agree": 1, "disagree": 0}, "mean_difference": 0.09, "mean_absolute_difference_as_percent_of_the_mean_size": 2.8, "mean_absolute_difference_in_changes_between_members_as_percent_of_their_mean_size": 6.2}, "rev-vdW-DF2 against r²SCAN+rVV10": {"on_each_member's_sign": {"agree": 2, "disagree": 0}, "on_each_pair's_order": {"agree": 1, "disagree": 0}, "mean_difference": -0.17, "mean_absolute_difference_as_percent_of_the_mean_size": 5.3, "mean_absolute_difference_in_changes_between_members_as_percent_of_their_mean_size": 14.4}, "RPBE against r²SCAN+rVV10": {"on_each_member's_sign": {"agree": 2, "disagree": 0}, "on_each_pair's_order": {"agree": 1, "disagree": 0}, "mean_difference": -0.175, "mean_absolute_difference_as_percent_of_the_mean_size": 5.4, "mean_absolute_difference_in_changes_between_members_as_percent_of_their_mean_size": 3.1}}}, {"quantity": "the largest rise on the whole way from the reactants to the products, any desorption included, in eV", "methods_and_checks": [{"for": ["hydroxylated β-Ga₂O₃(010), with 5.8 terminal OH and 5.8 bridging OH per nm²"], "about": "Plane-wave PAW DFT on slabs in the DFT code, with no zero-point terms. A learned potential proposed the structures, r²SCAN+rVV10 converged them, and any other method is a single point on those. This sort of step hasn't been checked against measurements. Where 17 of our saddles' energies from the gas were set against experiments, mostly for small molecules on silicon and metals, r²SCAN+rVV10 was off by 0.38 eV on average (70% of their mean size), and too low in 16. On the same structures the error was 0.30 eV (55%) in rev-vdW-DF2, 0.28 eV (51%) in RPBE. RPBE has no dispersion term, so can put a state that dispersion binds, as it does a large adsorbed molecule, far too high. The methods' agreement is therefore also counted without it."}, {"for": ["α-cristobalite SiO₂(101) with 4.9 single silanols per nm²"], "about": "Plane-wave PAW DFT on slabs in the DFT code, with no zero-point terms. A learned potential proposed the structures, r²SCAN+rVV10 converged them, and any other method is a single point on those. This sort of step hasn't been checked against measurements. Where 17 of our saddles' energies from the gas were set against experiments, mostly for small molecules on silicon and metals, r²SCAN+rVV10 was off by 0.38 eV on average (70% of their mean size), and too low in 16. On the same structures the error was 0.30 eV (55%) in rev-vdW-DF2, 0.28 eV (51%) in RPBE. RPBE has no dispersion term, so can put a state that dispersion binds, as it does a large adsorbed molecule, far too high. The methods' agreement is therefore also counted without it. A value “on a cluster” is a hybrid's on the slab, corrected to the named method on a cluster that is cut from it, and so isn't independent of that hybrid's."}], "members": [{"member": "hydroxylated β-Ga₂O₃(010), with 5.8 terminal OH and 5.8 bridging OH per nm²", "note": "Its own record lists a doubt.", "r²SCAN+rVV10": 2.74, "HSE06-D3(BJ)": 2.86, "rev-vdW-DF2": 2.5, "RPBE": 2.55}, {"member": "α-cristobalite SiO₂(101) with 4.9 single silanols per nm²", "note": "Its own record lists a doubt.", "r²SCAN+rVV10": 3.71, "CCSD(T) on a cluster": 4.0, "HSE06-D3(BJ)": 3.77, "rev-vdW-DF2": 3.61, "RPBE": 3.55, "ωB97M-V": 3.99}], "agreement": {"margin": 0.03, "all methods but RPBE and CCSD(T) on a cluster": {"on_each_member's_sign": {"agree": 2, "disagree": 0}, "on_each_pair's_order": {"agree": 1, "disagree": 0}}, "all methods": {"on_each_member's_sign": {"agree": 2, "disagree": 0}, "on_each_pair's_order": {"agree": 1, "disagree": 0}}, "HSE06-D3(BJ) against r²SCAN+rVV10": {"on_each_member's_sign": {"agree": 2, "disagree": 0}, "on_each_pair's_order": {"agree": 1, "disagree": 0}, "mean_difference": 0.09, "mean_absolute_difference_as_percent_of_the_mean_size": 2.8, "mean_absolute_difference_in_changes_between_members_as_percent_of_their_mean_size": 6.2}, "rev-vdW-DF2 against r²SCAN+rVV10": {"on_each_member's_sign": {"agree": 2, "disagree": 0}, "on_each_pair's_order": {"agree": 1, "disagree": 0}, "mean_difference": -0.17, "mean_absolute_difference_as_percent_of_the_mean_size": 5.3, "mean_absolute_difference_in_changes_between_members_as_percent_of_their_mean_size": 14.4}, "RPBE against r²SCAN+rVV10": {"on_each_member's_sign": {"agree": 2, "disagree": 0}, "on_each_pair's_order": {"agree": 1, "disagree": 0}, "mean_difference": -0.175, "mean_absolute_difference_as_percent_of_the_mean_size": 5.4, "mean_absolute_difference_in_changes_between_members_as_percent_of_their_mean_size": 3.1}}}]}